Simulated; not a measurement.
{"formula": "MgThN2", "space_group": "Pnma", "property": "refractive index and optical absorption", "method": {"name": "r²SCAN by independent particles, moved to HSE06's gap, without excitons, local fields, phonons or spin–orbit coupling", "program": "dft", "known_error": "In our tests on 54 crystals with direct gaps over 1.2 eV, it missed the refractive index measured below the gap by 3% on average, while Abbe numbers were about a quarter too high, and absorption near the edge was often only half the measured."}, "notes": ["The onsets share the error of HSE06's gap. In our tests on 150 semiconductors to which it gave 1 to 4 eV, HSE06 missed the measured gap by 0.3 eV on average, and was up to about 1 eV too narrow in ionic ones."], "caution": "Some of these results are doubtful; see the notes after them.", "values": {"refractive_index_at_long_wavelengths": 2.72, "electronic_permittivity": 7.42, "refractive_index_at_589_nm": 2.98, "refractive_index_at_589_nm_by_polarisation": {"along a": 2.85, "along b": 3.09, "along c": 2.99}, "birefringence_at_long_wavelengths": 0.082, "birefringence_at_589_nm": 0.245, "abbe_number": null, "onset_of_direct_absorption_at_1_per_μm_eV": 2.09, "onset_above_band_gap_eV": 0.93, "onset_of_direct_absorption_at_10_per_μm_eV": 3.11, "direct_absorption_at_589_nm_per_μm": 1.1, "efficiency_of_an_ideal_solar_cell_0.5_μm_thick_by_direct_absorption_percent": 16.8}, "structure": {"cell": {"a": 5.778, "b": 3.419, "c": 11.246}, "sites": [["Mg", "4c", 0.102, 0.25, 0.1012], ["Th", "4c", 0.398, 0.25, 0.8562], ["N", "4c", 0.2471, 0.25, 0.511], ["N", "4c", 0.3665, 0.25, 0.2497]], "relaxed_in": "r²SCAN", "starting_structure": "a guess, made by putting other elements into another crystal's structure, and relaxing or resizing it with learned potentials"}, "ground_state": {"method": "r²SCAN", "program": "dft", "energy_above_hull_meV_per_atom": 0, "magnetic_order": "none"}, "notes_on_the_results": {"notes": ["Every transition is moved up by 0.40 eV, which makes the least direct gap 1.25 eV, as in HSE06. The band gap in HSE06 is 1.16 eV, and without phonons nothing is absorbed between the two.", "The transition across r²SCAN's least direct gap, at Γ, is weak: its Kane energy 2|p|²/m is 0.07 eV, as a mean over polarisations (0.20 along a, 0.00 along b and 0.00 along c). The first transition at that point whose mean Kane energy is 1 eV or more lies 1.31 eV higher.", "Direct absorption that is under 1 per μm, but can still matter in a thick piece, begins at the least direct gap of 1.25 eV.", "Some polarisation reaches 1 per μm at 1.42 eV, and at 2.24 eV all of them do, a spread of 0.81 eV. By axis, it is first reached at 1.42 eV along a, 2.09 eV along b and 2.24 eV along c.", "Up to 8 eV, the mean ε₂, smoothed by 0.1 eV, has a peak of 10 at 4.8 eV.", "Light of 589 nm lies above the direct gap, so the index there is the real part of a complex one, which we haven't tested and which can change fast with the wavelength. The mean index rises by 0.2006 from 656 to 486 nm, for an Abbe number of 9.9, which doesn't count, since the crystal absorbs at or near those wavelengths.", "Sunlight (AM1.5G) offers 42.0 mA/cm² above the band gap of 1.16 eV, of which a film 500 nm thick on a mirror, with no reflection at its front, absorbs 21.5 by direct transitions. With only the radiative loss of a perfect absorber with that gap, a film's efficiency would be 16.8%.", "The remaining notes are on the crystal's structure and ground state.", "At its size, the gap in r²SCAN is typically 20 to 40% too narrow, by our tests, and can be under half the real one."]}, "run_times": {"this_property": ["HSE06 single point with band energies (16 atoms, 64 k-points, bands at 1 k-point): 40 s on 16 vCPUs (Intel Xeon).", "r²SCAN single point with independent-particle optics (16 atoms, 162 k-points, 161 bands, k·p interpolation between the k-points): 3.4 min on 4 vCPUs (Intel Xeon).", "r²SCAN single point with independent-particle optics (16 atoms, 162 k-points, 1 k-point for the optics, 69 empty bands): 58 s on 4 vCPUs (Intel Xeon).", "Together these used 28 vCPU-minutes."]}}